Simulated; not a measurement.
{"series": "Ru(C2H5)Cp(CO)2* + O* → Ru(cyclo[CCHCHCHCH])(C2H5)(CO)2* + OH* (Cp is cyclopentadienyl, C5H5) on Ru(0001)", "what_changes": "the layer that covers the face", "about": "These values are gathered from the members' own records, and the series may have further members that aren't given here. A pair of members is compared in the methods that have both. The methods disagree on it if two put it in opposite orders, each by more than any stated margin, and it's otherwise too close to tell if one is within that margin. Signs are counted likewise. A percentage is null where the mean size is within the margin. Agreement between methods doesn't show that they're right.", "quantities": [{"quantity": "the top above the reactants, in eV", "methods_and_checks": ["Plane-wave PAW DFT. rev-vdW-DF2 made the structures and vibrations, from starts that learned potentials proposed, and r²SCAN+rVV10, optB88-vdW and RPBE are single points on those structures. optB88-vdW is close kin to rev-vdW-DF2, so their agreement shows little. RPBE has no dispersion, so it binds large fragments too weakly, to the slab and to each other. A star marks what is adsorbed. Energies are electronic, with no zero-point energy unless they say so. PET-MAD ran with D3 dispersion. A covered cell keeps its whole layer, and no barrier to getting through that is counted. Against 15 barriers of small molecules on Ru, Rh, Ir and NiAl, derived from measurements (three are those of functionals that match molecular beams, one of them RPBE), the mean absolute error was 0.41 eV (46% of the mean size) in rev-vdW-DF2, 0.50 (55%) in r²SCAN+rVV10, 0.35 (39%) in optB88-vdW and 0.16 (18%) in RPBE. On average rev-vdW-DF2 put the 7 from the gas 0.56 eV (77%) too low, the 5 splittings on the surface 0.29 eV (31%) too low and the 3 recombinations 0.28 eV (22%) too high. In rev-vdW-DF2, 29 differences between them of over 0.2 eV (0.87 on average) were 58% off, and 86% had the right sign. So rev-vdW-DF2 missed our pass mark (0.2 eV and 25%, with differences under 50% off and 85% right in sign). RPBE met it. Trends between faces are barely tested. No measured case had a halogen, a precursor or a large ligand, or was on Mo or a silicide. That check is of clean faces. Among spectators only two values were checked, water's binding among O on Ru and CO's barrier to burning among O on Rh (with 0.44 of a layer, against the measured 0.5), and the mean absolute error was 0.18 eV (20% of the mean size) in rev-vdW-DF2, 0.33 (37%) in r²SCAN+rVV10, 0.18 (21%) in optB88-vdW and 0.27 (30%) in RPBE. These are too few for a pass."], "members": [{"member": "none", "rev-vdW-DF2": 1.16, "r²SCAN+rVV10": 1.24, "optB88-vdW": 1.21, "RPBE": 1.38}, {"member": "O*, 8 in the cell, or 5.0 a nm²", "rev-vdW-DF2": 0.94, "r²SCAN+rVV10": 1.03, "optB88-vdW": 1.04, "RPBE": 1.1}, {"member": "O*, 12 in the cell, or 7.5 a nm²", "note": "Its own record lists doubts.", "rev-vdW-DF2": 0.83, "r²SCAN+rVV10": 0.84, "optB88-vdW": 0.91, "RPBE": 1.09}], "agreement": {"margin": 0.05, "all methods but RPBE": {"on_each_member's_sign": {"agree": 3, "disagree": 0}, "on_each_pair's_order": {"agree": 3, "disagree": 0}}, "all methods": {"on_each_member's_sign": {"agree": 3, "disagree": 0}, "on_each_pair's_order": {"agree": 2, "disagree": 0, "too_close_to_tell": 1}}, "r²SCAN+rVV10 against rev-vdW-DF2": {"on_each_member's_sign": {"agree": 3, "disagree": 0}, "on_each_pair's_order": {"agree": 3, "disagree": 0}, "mean_difference": 0.06, "mean_absolute_difference_as_percent_of_the_mean_size": 6.1, "mean_absolute_difference_in_changes_between_members_as_percent_of_their_mean_size": 24.2}, "optB88-vdW against rev-vdW-DF2": {"on_each_member's_sign": {"agree": 3, "disagree": 0}, "on_each_pair's_order": {"agree": 3, "disagree": 0}, "mean_difference": 0.0767, "mean_absolute_difference_as_percent_of_the_mean_size": 7.8, "mean_absolute_difference_in_changes_between_members_as_percent_of_their_mean_size": 15.2}, "RPBE against rev-vdW-DF2": {"on_each_member's_sign": {"agree": 3, "disagree": 0}, "on_each_pair's_order": {"agree": 2, "disagree": 0, "too_close_to_tell": 1}, "mean_difference": 0.213, "mean_absolute_difference_as_percent_of_the_mean_size": 21.8, "mean_absolute_difference_in_changes_between_members_as_percent_of_their_mean_size": 30.3}}}]}